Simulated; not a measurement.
{"formula": "V25O32", "space_group": "P1", "property": "relaxed structure and formation energy", "method": {"name": "r²SCAN+U (U = 1 eV on V)", "program": "dft", "known_error": "On oxides and halides with a U in our tests, it missed measured formation enthalpies by 0.03 eV per atom and volumes by 1% on average. Its competing phases and elements may have used any of our builds. Put on one zero, their energies agreed within 0.13 meV per atom in nine of ten, but about one magnetic run in fifty ended in another state."}, "notes": ["DFT took every step of the relaxation. No distortion of lower symmetry was looked for, except any that an order of spins or orbitals brings, so the crystal may be unstable against one.", "The hull is built from a list of measured and predicted phases of these elements, in the same method. Most of those were relaxed by a learned potential and then loosely by DFT, which in a few left the potential's cell as it was.", "The energies of the metals with a U, and of O₂, F₂ and Cl₂, each have a shift that is fitted to measured formation enthalpies.", "A label such as V1 counts that element's sites, in the structure's order.", "The formation energy is relative to V's fitted energy and O₂'s fitted energy.", "Its gap is called direct or indirect in the zone of the magnetic cell, which is twice as large as the crystal's primitive cell and folds its bands.", "In our tests on oxides, the gap in r²SCAN with a U missed measured ones by 0.5 eV on average, and was about as often too wide as too narrow.", "r²SCAN+U can choose the wrong magnetic order, or give one to a crystal that really has none.", "With a U, an order of the d orbitals can distort a crystal far more than it really does."], "caution": "Some of these results are doubtful; see the notes after them.", "structure": {"cell": {"a": 8.397, "b": 9.374, "c": 9.381, "alpha": 79.14, "beta": 63.73, "gamma": 64.07}, "sites": [["V", "1a", 0, 0, 0], ["V", "1a", 0.001, 0.1343, 0.6178], ["V", "1a", 0.1238, 0.2699, 0.9837], ["V", "1a", 0.1274, 0.497, 0.7569], ["V", "1a", 0.1281, 0.0155, 0.2366], ["V", "1a", 0.1296, 0.7562, 0.494], ["V", "1a", 0.2518, 0.2567, 0.2504], ["V", "1a", 0.2598, 0.7614, 0.7369], ["V", "1a", 0.2619, 0.6323, 0.1146], ["V", "1a", 0.3729, 0.2592, 0.4879], ["V", "1a", 0.3744, 0.9939, 0.7383], ["V", "1a", 0.4909, 0.7578, 0.2619], ["V", "1a", 0.5062, 0.2595, 0.7528], ["V", "1a", 0.5072, 0.9938, 0.9899], ["V", "1a", 0.514, 0.497, 0.4852], ["V", "1a", 0.6246, 0.256, 0.9925], ["V", "1a", 0.6283, 0.9874, 0.2632], ["V", "1a", 0.6313, 0.5183, 0.7348], ["V", "1a", 0.739, 0.7656, 0.7573], ["V", "1a", 0.7449, 0.2625, 0.2589], ["V", "1a", 0.7549, 0.5014, 0.9966], ["V", "1a", 0.7653, 0.9909, 0.499], ["V", "1a", 0.8817, 0.5146, 0.26], ["V", "1a", 0.887, 0.7601, 0.994], ["V", "1a", 0.9931, 0.5163, 0.494], ["O", "1a", 0.0013, 0.004, 0.486], ["O", "1a", 0.0115, 0.2673, 0.2262], ["O", "1a", 0.0167, 0.7386, 0.746], ["O", "1a", 0.1238, 0.9988, 0.7514], ["O", "1a", 0.1275, 0.2677, 0.49], ["O", "1a", 0.1311, 0.5027, 0.2531], ["O", "1a", 0.1307, 0.7603, 0.9847], ["O", "1a", 0.2403, 0.028, 0.9853], ["O", "1a", 0.2399, 0.5055, 0.5143], ["O", "1a", 0.256, 0.7666, 0.2474], ["O", "1a", 0.2702, 0.2504, 0.737], ["O", "1a", 0.3816, 0.7365, 0.4929], ["O", "1a", 0.3833, 0.2406, 0.9983], ["O", "1a", 0.3872, 0.0048, 0.2345], ["O", "1a", 0.3883, 0.5101, 0.7267], ["O", "1a", 0.499, 0.7505, 0.7487], ["O", "1a", 0.5115, 0.2355, 0.2443], ["O", "1a", 0.5199, 0.0155, 0.4923], ["O", "1a", 0.5198, 0.4984, 0.9775], ["O", "1a", 0.6137, 0.0086, 0.7457], ["O", "1a", 0.6174, 0.2496, 0.5047], ["O", "1a", 0.6374, 0.7528, 0.005], ["O", "1a", 0.6422, 0.5091, 0.2463], ["O", "1a", 0.7411, 0.7589, 0.238], ["O", "1a", 0.7419, 0.0028, 0.0171], ["O", "1a", 0.7419, 0.2716, 0.7538], ["O", "1a", 0.7524, 0.5016, 0.5016], ["O", "1a", 0.8651, 0.2494, 0.0142], ["O", "1a", 0.8662, 0.0179, 0.2527], ["O", "1a", 0.8703, 0.525, 0.7439], ["O", "1a", 0.8732, 0.7611, 0.5175], ["O", "1a", 0.9953, 0.5151, 0.0046]], "relaxed_in": "r²SCAN+U (U = 1 eV on V)", "before_relaxation": {"source": "a calculated one from the Materials Project", "space_group": "C2", "cell": {"a": 14.824, "b": 12.257, "c": 8.679, "beta": 124.91}, "sites": [["V", "2a", 0, 0, 0], ["V", "2a", 0, 0.2359, 0], ["V", "2a", 0, 0.494, 0], ["V", "2a", 0, 0.7464, 0], ["V", "2b", 0, 0.2498, 0.5], ["V", "2b", 0, 0.7246, 0.5], ["V", "2b", 0, 0.9933, 0.5], ["V", "4c", 0.1159, 0.6082, 0.3585], ["V", "4c", 0.1225, 0.3724, 0.8654], ["V", "4c", 0.1247, 0.8653, 0.8727], ["V", "4c", 0.1259, 0.1122, 0.3822], ["V", "4c", 0.133, 0.3653, 0.3829], ["V", "4c", 0.1357, 0.862, 0.3831], ["V", "4c", 0.2359, 0.4884, 0.7474], ["V", "4c", 0.2462, 0.7429, 0.7539], ["V", "4c", 0.2491, 0.1202, 0.8748], ["O", "4c", 0.0107, 0.7448, 0.2632], ["O", "4c", 0.0133, 0.2489, 0.268], ["O", "4c", 0.0149, 0.4803, 0.2506], ["O", "4c", 0.0158, 0.9852, 0.2686], ["O", "4c", 0.1147, 0.8504, 0.6136], ["O", "4c", 0.1173, 0.1226, 0.6088], ["O", "4c", 0.1213, 0.619, 0.1292], ["O", "4c", 0.1223, 0.3605, 0.6223], ["O", "4c", 0.1226, 0.3578, 0.1198], ["O", "4c", 0.1233, 0.8799, 0.1194], ["O", "4c", 0.1266, 0.6218, 0.6032], ["O", "4c", 0.1376, 0.1167, 0.1572], ["O", "4c", 0.2465, 0.2481, 0.007], ["O", "4c", 0.2465, 0.4911, 0.516], ["O", "4c", 0.2478, 0.2325, 0.4831], ["O", "4c", 0.2497, 0.988, 0.0052]]}}, "values": {"formation_energy_eV_per_atom": -2.364, "energy_above_hull_meV_per_atom": 11, "band_gap_eV": 0.25, "gap_is_direct": true, "least_direct_gap_eV": 0.25, "density_g_per_cm3": 4.98, "volume_Å3_per_atom": 10.45, "magnetic_order": "antiferromagnetic", "kind_of_order_is_decided_in_this_method": true, "net_moment_μB_per_formula_unit": 0.0, "dimensions_of_bonding": 3, "is_polar": true, "nearest_neighbours_Å": {"V–O": 1.89}, "neighbours": {"V1, V6, V7, V8, V10, V13 and V16": "6 O at 2.01 to 2.15 Å [VO₆ octahedron, angles 79 to 101°]", "V2 and V9": "4 O at 1.89 to 1.93 Å [VO₄ tetrahedron, angles 107 to 113°]", "V3, V4, V14, V15, V19, V20, V23 and V25": "6 O at 2.02 to 2.19 Å and 1 V at 2.71 to 2.75 Å [VO₆ octahedron, angles 82 to 103°]", "V5, V11 and V21": "6 O at 2.03 to 2.17 Å [VO₆ octahedron, angles 82 to 101°]", "V12, V17, V18, V22 and V24": "6 O at 1.94 to 2.19 Å [VO₆ octahedron, uneven bonds, angles 80 to 103°]", "O1, O4, O5, O6, O7, O10, O12, O18, O19, O24, O26 and O31": "4 V at 1.89 to 2.10 Å", "O2, O3, O8, O9, O11, O13, O14, O15, O17, O21, O22, O25, O28, O29, O30 and O32": "5 V at 2.03 to 2.19 Å", "O16 and O27": "4 V at 1.96 to 2.12 Å", "O20 and O23": "5 V at 2.02 to 2.12 Å"}, "lowest_mixture_of_other_formulas": [{"formula": "V3O4", "space_group": "I4_1md", "share_of_atoms": 0.614, "formation_energy_eV_per_atom": -2.413, "structure_is_by_analogy": true}, {"formula": "V5O6", "space_group": "P-1", "share_of_atoms": 0.386, "formation_energy_eV_per_atom": -2.315, "structure_is_from": "our own calculations"}], "energy_above_that_mixture_meV_per_atom": 11}, "notes_on_the_results": {"notes": ["The crystal's relaxation began in space group C2 with 57 atoms in the primitive cell, and didn't keep that symmetry.", "Through its 4 to 6 O, each V shares edges with 0 to 10 V, and corners with 4 to 12 V (V–O–V 119 to 175°).", "Started from a learned potential's guess instead, DFT relaxes the crystal into another form, which isn't clearly lower.", "No other structure of this formula was found to lie lower.", "Occupations of the d shells' natural orbitals, out of 1 for each spin, with U = 1 eV on V: V3, majority 0.97 × 2, 0.56, 0.23, 0.17 and minority 0.18, 0.16, 0.09 × 2, 0.07; V4, majority 0.98, 0.97, 0.55, 0.23, 0.18 and minority 0.18, 0.16, 0.09, 0.08, 0.07; V6, majority 0.98, 0.84, 0.75, 0.22, 0.18 and minority 0.18, 0.15, 0.07 × 2, 0.05; V5, majority 0.96, 0.95, 0.94, 0.17, 0.16 and minority 0.14, 0.13, 0.07, 0.06, 0.05. Other sites are left out.", "The electrons with a U may settle in several states, and this is the lowest that a search found in this cell. The orbitals with a U have less symmetry than the starting structure, and the atoms were free to follow."]}, "run_times": {"relaxation_and_ground_state": ["The learned potential PET-OMat, first guess at the structure, which DFT may not use (57 atoms): 18 s on 4 vCPUs (AMD EPYC).", "r²SCAN+U single point, 14 runs (spin-polarised): from 2.5 min to 13 min (both of those: 57 atoms, 18 k-points) on 4 vCPUs, summing to 74 min.", "r²SCAN+U single point, 10 runs (spin-polarised): from 63 s (114 atoms, 6 k-points, light settings) to 4.5 min (114 atoms, 18 k-points, light settings) on 16 vCPUs, summing to 27 min.", "r²SCAN+U single point, 9 runs (spin-polarised): from 4 s (114 atoms, 6 k-points, light settings) to 14 s (57 atoms, 96 k-points) on one H100 GPU, summing to 62 s.", "r²SCAN+U single point (114 atoms, 40 k-points, spin-polarised): 9.2 min on 32 vCPUs (Intel Xeon).", "r²SCAN+U search for the lowest filling of the orbitals, 5 runs (spin-polarised, light settings): from 90 s (114 atoms, 4 k-points) to 20 min (57 atoms, 6 k-points) on 16 vCPUs, summing to 38 min.", "r²SCAN+U search for the lowest filling of the orbitals (57 atoms, 8 k-points, spin-polarised, light settings): 34 s on one H100 GPU.", "r²SCAN+U relaxation, 5 runs (57 atoms, spin-polarised): from 2.2 min (3×3×3 k-mesh, 8 steps) to 43 min (75 k-points, 27 steps) on 16 vCPUs (AMD EPYC), summing to 78 min.", "r²SCAN+U relaxation, 2 runs (57 atoms, spin-polarised, 5 steps): 8 s (32 k-points) and 11 s (36 k-points) on one H100 GPU.", "r²SCAN+U relaxation (114 atoms, 36 k-points, spin-polarised, 8 steps): 14 min on 32 vCPUs (AMD EPYC).", "r²SCAN+U single point, 109 runs: from 19 s (57 atoms, 32 k-points, light settings) to 17 min (114 atoms, 72 k-points, spin-polarised) on 16 vCPUs (AMD EPYC), summing to 7.2 h.", "r²SCAN+U single point (57 atoms, 32 k-points, spin-polarised, light settings): 2.5 min on 32 vCPUs (AMD EPYC).", "r²SCAN+U single point, with its SCF unconverged, 3 runs (spin-polarised, light settings): from 13 min (57 atoms, 36 k-points) to 44 min (114 atoms, 24 k-points) on 16 vCPUs (AMD EPYC), summing to 72 min.", "r²SCAN+U single point, 6 runs (spin-polarised, light settings): from 3.2 min (57 atoms, 32 k-points) to 2.1 h (114 atoms, 24 k-points) on 32 vCPUs (AMD EPYC), summing to 3.2 h.", "r²SCAN+U single point, 12 runs (spin-polarised, light settings): from 3.3 min (57 atoms, 32 k-points) to 31 min (114 atoms, 16 k-points) on 16 vCPUs (AMD EPYC), summing to 2.6 h.", "r²SCAN+U relaxation, 11 runs (spin-polarised): from 5.4 min (57 atoms, 32 k-points, 12 steps) to 84 min (114 atoms, 36 k-points, 29 steps) on 16 vCPUs (AMD EPYC), summing to 5.0 h.", "r²SCAN+U relaxation (114 atoms, 40 k-points, spin-polarised, 23 steps): 48 min on 32 vCPUs (AMD EPYC).", "r²SCAN+U relaxation, with its SCF unconverged (57 atoms, 32 k-points, spin-polarised): 13 min on 16 vCPUs (AMD EPYC).", "r²SCAN+U relaxation (57 atoms, 32 k-points, spin-polarised, 11 steps): 2.0 h on 32 vCPUs (AMD EPYC).", "r²SCAN+U relaxation (114 atoms, 16 k-points, spin-polarised, 12 steps): 91 min on 16 vCPUs (AMD EPYC).", "r²SCAN+U single point with band energies (114 atoms, 40 k-points, bands at 91 k-points, spin-polarised): 27 s on one H100 GPU.", "r²SCAN+U single point with band energies (114 atoms, 40 k-points, bands at 50 k-points, spin-polarised): 13 min on 16 vCPUs (Intel Xeon).", "Together these used 535 vCPU-hours and 2.4 min of an H100."]}}